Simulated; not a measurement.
{"material": "amorphous Si₆₀Na₃₃B₇ oxide", "nominal_atomic_percent": {"B": 2.83, "Na": 13.36, "O": 59.51, "Si": 24.29}, "how_its_cells_were_made": "The learned potential PET-MAD-S 1.6 cooled 6 melts of about 99 atoms (starting temperature 3900 to 4300 K) at 110 to 120 K/ps, with its pressure corrected to DFT's, to 45% of their starting temperature, and then to 300 K in a few ps. VASP, in r²SCAN+rVV10 without spin, then relaxed each glass's atoms and volume at 0 K. Springs kept the hot anions from pairing. So fast a quench leaves more disorder than a real glass has, and the composition may really crystallise or unmix.", "cell": "Number 4 of 6. One cell's values scatter about the glass's.", "atoms_in_the_cell": {"B": 3, "Na": 13, "O": 59, "Si": 24}, "structure": {"method": "A learned potential's quench, last relaxed in r²SCAN+rVV10 by our DFT code.", "cubic_cell_side_angstrom": 11.216, "positions_angstrom": {"B": [[0.04, 5.79, 10.63], [1.16, 6.89, 8.55], [4.9, 3.54, 4.53]], "Na": [[3.14, 5.31, 3.65], [6.21, 5.73, 5.61], [8.85, 7.03, 4.11], [10.32, 5.46, 2.3], [4.27, 10.89, 5.95], [8.8, 0.17, 5.51], [3.04, 4.28, 9.72], [9.77, 8.88, 8.18], [7.48, 4.02, 3.07], [0.29, 4.4, 4.91], [0.88, 8.15, 0.06], [2.78, 0.68, 0.07], [0.5, 7.48, 5.45]], "O": [[5.69, 3.42, 8.34], [8.8, 1.16, 3.05], [4.09, 1.52, 7.28], [10.19, 1.13, 7.77], [0.3, 6.61, 9.58], [0.96, 8.03, 7.85], [10.67, 9.63, 10.1], [3.53, 4.17, 7.18], [5.69, 9.06, 6.67], [9.11, 11.02, 0.71], [4.89, 8.25, 8.99], [4.3, 9.02, 0.33], [8.12, 2.39, 8.42], [2.42, 0.63, 4.42], [1.22, 3.15, 0.29], [3.7, 2.9, 4.23], [7.86, 6.88, 10.87], [10.05, 2.64, 1.27], [3.15, 1.48, 1.97], [9.98, 5.34, 10.83], [3.16, 9.04, 7.1], [9.12, 6.3, 8.5], [4.95, 0.7, 3.84], [0.73, 10.32, 7.43], [0.53, 10.06, 3.92], [2.12, 5.83, 5.57], [1.52, 1.65, 7.55], [5.52, 3.16, 5.75], [2.14, 5.96, 8.27], [2.41, 8.66, 9.7], [7.65, 4.54, 9.76], [7.72, 4.67, 7.11], [3.14, 2.15, 9.66], [6.98, 7.61, 4.95], [3.78, 6.6, 10.68], [0.28, 0.7, 0.05], [2.75, 10.88, 8.76], [4.34, 6.66, 6.91], [6.46, 7.99, 1.51], [3.29, 4.64, 1.06], [4.05, 7.05, 2.03], [10.39, 2.65, 9.91], [10.14, 3.91, 7.67], [1.2, 4.5, 2.74], [10.86, 7.67, 3.21], [8.13, 5.95, 2.16], [0.05, 9.68, 1.41], [0.99, 5.68, 0.38], [6.89, 10.89, 2.18], [0.01, 0.78, 5.54], [0.2, 1.4, 3.08], [4.79, 9.49, 2.92], [5.4, 4.55, 3.84], [8.4, 9.41, 6.48], [9.94, 5.95, 5.94], [9.23, 9.81, 3.05], [9.71, 3.53, 3.74], [5.84, 5.55, 0.8], [6.69, 10.29, 4.72]], "Si": [[8.5, 11.0, 2.21], [4.92, 8.42, 1.74], [10.59, 10.53, 0.15], [3.86, 8.17, 10.22], [9.29, 5.28, 7.19], [2.88, 1.26, 8.42], [3.52, 1.47, 3.46], [9.75, 2.52, 8.45], [10.03, 2.27, 2.87], [10.77, 9.21, 2.9], [1.96, 9.46, 8.2], [4.55, 8.23, 7.39], [0.37, 0.64, 7.11], [7.14, 6.56, 1.11], [5.85, 10.65, 3.4], [0.84, 0.41, 4.18], [8.64, 5.8, 9.97], [7.08, 8.97, 5.72], [2.99, 5.69, 6.87], [4.27, 5.9, 0.86], [4.68, 3.03, 7.12], [7.25, 3.75, 8.4], [11.09, 2.27, 0.09], [1.66, 4.39, 1.26]]}}, "density": {"method": "The volume that VASP's r²SCAN+rVV10 gave after the learned potential's quench.", "known_error": "It was 4% from the measured density (root mean square) in 45 oxide glasses and dense films.", "g_per_cm3": 2.29}, "thermal_conductivity": {"method": "Calculated by the harmonic theory of Allen and Feldman, in r²SCAN+rVV10 without spin, by our plane-wave PAW DFT code. That relaxed the cell's atoms again at its volume, to 0.003 eV/Å, and found its force constants by perturbation theory, at 500 eV and Γ. They were interpolated to 4×4×4 wavevectors, with the long-ranged forces of the Born charges. A mode's diffusivity sums its couplings to the others by the heat flux, and we gave that sum's delta function a Gaussian's standard deviation of 1.4 meV, which is four spacings of the lower half of the modes. The modes have Bose–Einstein statistics, and the structure is frozen at every temperature. Anharmonicity, the long free paths of sound waves, any electrons' heat and a film's interfaces are left out.", "known_error": "It usually reads low, and it failed its check on films. For about 55 bulk oxide glasses at room temperature, it gave a median 0.8 of the measured value, and 0.65 to 1.1 for eight in ten. About a quarter of those were measured as diffusivities, which we multiplied by our own heat capacities. For 19 oxide and nitride films the median was 0.8 too, but that range was 0.5 to 1.6, and it predicted the changes between one laboratory's films no better than assuming none. In–Zn and In–Ga–Zn oxides read 0.45 to 0.75, and no oxide of Hf or Zr could be checked. Other temperatures are nearly unchecked, and the cold values can be much lower still, as Si₃N₄'s was at 100 K.", "at_300_k_w_per_m_k": 0.717, "along_x_y_and_z_at_300_k_w_per_m_k": [0.797, 0.632, 0.722], "by_temperature_w_per_m_k": {"100 K": 0.398, "150 K": 0.525, "200 K": 0.61, "250 K": 0.671, "300 K": 0.717, "400 K": 0.782, "500 K": 0.824, "600 K": 0.852}}, "dielectric_response": {"method": "Perturbation theory in r²SCAN+rVV10 by our DFT code, on a shifted 2×2×2 mesh, with the ions' part from the harmonic modes at Γ. One soft mode can dominate that part in a cell.", "known_error": "These weren't themselves checked against measurements. In 356 oxide cells both constants were a median 2% above those of a method in VASP, whose static constant erred by about 25% against measured oxides. That one was 1.6 to 1.8 times too high for five of nine films with much La or Zr, and only 0.4 to 0.6 of the four highest measured constants, those of Nb₂O₅, SrTa₂O₆, LaLuO₃ and a bismuth borate.", "electronic_dielectric_constant": 2.18, "static_dielectric_constant": 5.14, "mean_born_charges_e": {"B": 2.1, "Na": 1.07, "O": -1.58, "Si": 3.03}}, "run_times": ["r²SCAN+rVV10 relaxation, perturbation theory with a field and Allen–Feldman sums in our DFT code (99 atoms): 418 s on 16 vCPUs (AMD EPYC)."]}